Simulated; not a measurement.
{"series": "Wet etching by HF, with 4 further water molecules: Si–OSi(OH)₃, with OH or F on the centre", "what_changes": "the number of F groups on the centre", "about": "These values are gathered from the members' own records, and the series may have further members that aren't given here. A pair of members is compared in the methods that have both. The methods disagree on it if two put it in opposite orders, each by more than any stated margin, and it's otherwise too close to tell if one is within that margin. Signs are counted likewise. A percentage is null where the mean size is within the margin. Agreement between methods doesn't show that they're right.", "quantities": [{"quantity": "the free-energy barrier at 25 °C, in kJ/mol, as the largest rise from the separate reactants, their complex or an intermediate", "methods_and_checks": ["Each cluster is a free molecule, whose name gives the bond that breaks after a dash, or as atoms 1 and 2 of its SMILES, and one step's rate isn't a film's etch rate. The functionals' values are def2-TZVPD single points by PySCF 2.15.1, in SMD water unless another continuum is named, on B3LYP-D4's structures, which a learned potential proposed, and with B3LYP-D4's vibrations. Any CCSD(T) is Psi4 1.11's DLPNO, with MP2's correction to the basis limit and ωB97M-V's solvation. The separate reactants are the cluster alone, and the etchant with its waters, each at 1 mol/L but for water, which is pure. Every method's barrier is along the path whose top is the lowest found by ωB97M-V, though it may start from a minimum beside that path, and every method's highest free energy is on that same path, which needn't be the lowest by the other methods. These calculations missed their check against measurements. ωB97M-V's barriers are 13 kJ/mol (17%) off on average for molecules in water, and order 49 of 53 clearly different pairs rightly, but its differences are about as far off as the measured ones are large. Against films' etch rates it's 27 kJ/mol (30%) off for Si, Ge and their compounds, and 44 (54%) too low for metals' oxides. It orders only 24 of 35 clear pairs of films rightly, and wrongly makes nitride faster than silica in dilute HF, and Ge slower than Si in H₂O₂."], "members": [{"member": "Si(OH)₃–OSi(OH)₃", "note": "Associative.", "ωB97M-V": 56.8, "PBE0-D3(BJ)": 54.3, "r²SCAN-D4": 46.6, "LC-ωPBE-D3(BJ)": 60.0, "ωB97M-V in C-PCM": 63.2}, {"member": "Si(OH)₂F–OSi(OH)₃", "note": "Associative.", "ωB97M-V": 38.4, "PBE0-D3(BJ)": 42.5, "r²SCAN-D4": 34.4, "LC-ωPBE-D3(BJ)": 47.4, "ωB97M-V in C-PCM": 50.3}, {"member": "SiF₃–OSi(OH)₃", "note": "Associative.", "ωB97M-V": 25.5, "PBE0-D3(BJ)": 29.7, "r²SCAN-D4": 26.1, "LC-ωPBE-D3(BJ)": 28.0, "ωB97M-V in C-PCM": 35.9}], "agreement": {"margin": 4.0, "all methods": {"on_each_member's_sign": {"agree": 3, "disagree": 0}, "on_each_pair's_order": {"agree": 3, "disagree": 0}}, "PBE0-D3(BJ) against ωB97M-V": {"on_each_member's_sign": {"agree": 3, "disagree": 0}, "on_each_pair's_order": {"agree": 3, "disagree": 0}, "mean_difference": 1.93, "mean_absolute_difference_as_percent_of_the_mean_size": 8.9, "mean_absolute_difference_in_changes_between_members_as_percent_of_their_mean_size": 21.4}, "r²SCAN-D4 against ωB97M-V": {"on_each_member's_sign": {"agree": 3, "disagree": 0}, "on_each_pair's_order": {"agree": 3, "disagree": 0}, "mean_difference": -4.53, "mean_absolute_difference_as_percent_of_the_mean_size": 12.3, "mean_absolute_difference_in_changes_between_members_as_percent_of_their_mean_size": 34.5}, "LC-ωPBE-D3(BJ) against ωB97M-V": {"on_each_member's_sign": {"agree": 3, "disagree": 0}, "on_each_pair's_order": {"agree": 3, "disagree": 0}, "mean_difference": 4.9, "mean_absolute_difference_as_percent_of_the_mean_size": 12.2, "mean_absolute_difference_in_changes_between_members_as_percent_of_their_mean_size": 20.8}, "ωB97M-V in C-PCM against ωB97M-V": {"on_each_member's_sign": {"agree": 3, "disagree": 0}, "on_each_pair's_order": {"agree": 3, "disagree": 0}, "mean_difference": 9.57, "mean_absolute_difference_as_percent_of_the_mean_size": 23.8, "mean_absolute_difference_in_changes_between_members_as_percent_of_their_mean_size": 17.6}}}, {"quantity": "the path's highest free energy above the separate reactants at 25 °C, in kJ/mol", "methods_and_checks": ["Each cluster is a free molecule, whose name gives the bond that breaks after a dash, or as atoms 1 and 2 of its SMILES, and one step's rate isn't a film's etch rate. The functionals' values are def2-TZVPD single points by PySCF 2.15.1, in SMD water unless another continuum is named, on B3LYP-D4's structures, which a learned potential proposed, and with B3LYP-D4's vibrations. Any CCSD(T) is Psi4 1.11's DLPNO, with MP2's correction to the basis limit and ωB97M-V's solvation. The separate reactants are the cluster alone, and the etchant with its waters, each at 1 mol/L but for water, which is pure. Every method's barrier is along the path whose top is the lowest found by ωB97M-V, though it may start from a minimum beside that path, and every method's highest free energy is on that same path, which needn't be the lowest by the other methods. These calculations missed their check against measurements. ωB97M-V's barriers are 13 kJ/mol (17%) off on average for molecules in water, and order 49 of 53 clearly different pairs rightly, but its differences are about as far off as the measured ones are large. Against films' etch rates it's 27 kJ/mol (30%) off for Si, Ge and their compounds, and 44 (54%) too low for metals' oxides. It orders only 24 of 35 clear pairs of films rightly, and wrongly makes nitride faster than silica in dilute HF, and Ge slower than Si in H₂O₂."], "members": [{"member": "Si(OH)₃–OSi(OH)₃", "ωB97M-V": 56.8, "PBE0-D3(BJ)": 54.3, "r²SCAN-D4": 46.6, "LC-ωPBE-D3(BJ)": 60.0, "ωB97M-V in C-PCM": 63.2}, {"member": "Si(OH)₂F–OSi(OH)₃", "ωB97M-V": 38.4, "PBE0-D3(BJ)": 42.5, "r²SCAN-D4": 34.4, "LC-ωPBE-D3(BJ)": 47.4, "ωB97M-V in C-PCM": 50.3}, {"member": "SiF₃–OSi(OH)₃", "ωB97M-V": 24.6, "PBE0-D3(BJ)": 23.4, "r²SCAN-D4": 13.4, "LC-ωPBE-D3(BJ)": 27.2, "ωB97M-V in C-PCM": 35.9}], "agreement": {"margin": 4.0, "all methods": {"on_each_member's_sign": {"agree": 3, "disagree": 0}, "on_each_pair's_order": {"agree": 3, "disagree": 0}}, "PBE0-D3(BJ) against ωB97M-V": {"on_each_member's_sign": {"agree": 3, "disagree": 0}, "on_each_pair's_order": {"agree": 3, "disagree": 0}, "mean_difference": 0.133, "mean_absolute_difference_as_percent_of_the_mean_size": 6.5, "mean_absolute_difference_in_changes_between_members_as_percent_of_their_mean_size": 20.5}, "r²SCAN-D4 against ωB97M-V": {"on_each_member's_sign": {"agree": 3, "disagree": 0}, "on_each_pair's_order": {"agree": 3, "disagree": 0}, "mean_difference": -8.47, "mean_absolute_difference_as_percent_of_the_mean_size": 21.2, "mean_absolute_difference_in_changes_between_members_as_percent_of_their_mean_size": 22.4}, "LC-ωPBE-D3(BJ) against ωB97M-V": {"on_each_member's_sign": {"agree": 3, "disagree": 0}, "on_each_pair's_order": {"agree": 3, "disagree": 0}, "mean_difference": 4.93, "mean_absolute_difference_as_percent_of_the_mean_size": 12.4, "mean_absolute_difference_in_changes_between_members_as_percent_of_their_mean_size": 19.9}, "ωB97M-V in C-PCM against ωB97M-V": {"on_each_member's_sign": {"agree": 3, "disagree": 0}, "on_each_pair's_order": {"agree": 3, "disagree": 0}, "mean_difference": 9.87, "mean_absolute_difference_as_percent_of_the_mean_size": 24.7, "mean_absolute_difference_in_changes_between_members_as_percent_of_their_mean_size": 17.1}}}, {"quantity": "the free energy of the whole reaction with the neutral reagent, between separate molecules with no explicit water at 25 °C, in kJ/mol", "methods_and_checks": ["Each cluster is a free molecule, whose name gives the bond that breaks after a dash, or as atoms 1 and 2 of its SMILES, and one step's rate isn't a film's etch rate. The functionals' values are def2-TZVPD single points by PySCF 2.15.1, in SMD water unless another continuum is named, on B3LYP-D4's structures, which a learned potential proposed, and with B3LYP-D4's vibrations. Any CCSD(T) is Psi4 1.11's DLPNO, with MP2's correction to the basis limit and ωB97M-V's solvation. The separate reactants are the cluster alone, and the etchant with its waters, each at 1 mol/L but for water, which is pure.", "Against eight measured equilibria, ωB97M-V's net reactions are 28 kJ/mol (109%) too favourable for the four in which HF replaces a borate's OH, and 6 (47%) off on average for the rest.", "Against the NBS tables (Wagman et al., J. Phys. Chem. Ref. Data 11, Suppl. 2, 1982), ωB97M-V in SMD hydrates a lone HF 14 kJ/mol (43%) too weakly, and a water 4 kJ/mol (16%) too strongly, which by itself makes the side with HF too high."], "members": [{"member": "Si(OH)₃–OSi(OH)₃", "ωB97M-V": -34.1, "PBE0-D3(BJ)": -32.7, "r²SCAN-D4": -37.0, "LC-ωPBE-D3(BJ)": -31.2, "CCSD(T)": -33.4, "ωB97M-V in C-PCM": -30.8}, {"member": "Si(OH)₂F–OSi(OH)₃", "ωB97M-V": -26.9, "PBE0-D3(BJ)": -25.4, "r²SCAN-D4": -29.9, "LC-ωPBE-D3(BJ)": -23.7, "CCSD(T)": -26.3, "ωB97M-V in C-PCM": -23.3}, {"member": "SiF₃–OSi(OH)₃", "ωB97M-V": -12.5, "PBE0-D3(BJ)": -11.0, "r²SCAN-D4": -15.7, "LC-ωPBE-D3(BJ)": -8.5, "CCSD(T)": -12.9, "ωB97M-V in C-PCM": -8.7}], "agreement": {"margin": 4.0, "all methods": {"on_each_member's_sign": {"agree": 3, "disagree": 0}, "on_each_pair's_order": {"agree": 3, "disagree": 0}}, "PBE0-D3(BJ) against ωB97M-V": {"on_each_member's_sign": {"agree": 3, "disagree": 0}, "on_each_pair's_order": {"agree": 3, "disagree": 0}, "mean_difference": 1.47, "mean_absolute_difference_as_percent_of_the_mean_size": 6.0, "mean_absolute_difference_in_changes_between_members_as_percent_of_their_mean_size": 0.5}, "r²SCAN-D4 against ωB97M-V": {"on_each_member's_sign": {"agree": 3, "disagree": 0}, "on_each_pair's_order": {"agree": 3, "disagree": 0}, "mean_difference": -3.03, "mean_absolute_difference_as_percent_of_the_mean_size": 12.4, "mean_absolute_difference_in_changes_between_members_as_percent_of_their_mean_size": 1.4}, "LC-ωPBE-D3(BJ) against ωB97M-V": {"on_each_member's_sign": {"agree": 3, "disagree": 0}, "on_each_pair's_order": {"agree": 3, "disagree": 0}, "mean_difference": 3.37, "mean_absolute_difference_as_percent_of_the_mean_size": 13.7, "mean_absolute_difference_in_changes_between_members_as_percent_of_their_mean_size": 5.1}, "CCSD(T) against ωB97M-V": {"on_each_member's_sign": {"agree": 3, "disagree": 0}, "on_each_pair's_order": {"agree": 3, "disagree": 0}, "mean_difference": 0.3, "mean_absolute_difference_as_percent_of_the_mean_size": 2.3, "mean_absolute_difference_in_changes_between_members_as_percent_of_their_mean_size": 5.1}, "ωB97M-V in C-PCM against ωB97M-V": {"on_each_member's_sign": {"agree": 3, "disagree": 0}, "on_each_pair's_order": {"agree": 3, "disagree": 0}, "mean_difference": 3.57, "mean_absolute_difference_as_percent_of_the_mean_size": 14.6, "mean_absolute_difference_in_changes_between_members_as_percent_of_their_mean_size": 2.3}}}]}